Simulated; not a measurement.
{"material": "amorphous SiO₂/largely crystalline HfO₂ with an oxide layer of 75% Ho and 25% U", "family": "dipole layers between amorphous silica and largely crystalline hafnia", "design": {"dopant": "U", "codopant": "Ho", "share": 75}, "added_cations_1e14_per_cm2": {"Ho": 5.44, "U": 1.81}, "method": "Learned potentials made this structure. NEP89 quenched the two films, and PET-MAD relaxed them, and then, with every mass set to 25 u, melted the middle of the stack at 5000 K, held it at 3200 K for 4.5 ps, cooled it to 1400 K in 9 ps and then to 100 K, and relaxed it. r²SCAN in our DFT code at 500 eV (PAW, Γ point, dipole correction) then relaxed it for up to 12 steps, towards 0.12 eV/Å. Atoms tagged 0 stayed where the potentials put them, and those tagged 2 moved as one body. The undoped stacks' and crystalline oxides' values were calculated beforehand in our DFT code, with the same PAW files. A threshold shift is the vacuum step of a blank, which is the same stack with a layer of HfO₂, less this stack's. The learned potential is poor for open 4f shells, so it melted Y in place of Ho, and only the DFT relaxation tells the two apart. There Ho is trivalent, with its 4f electrons held in the core, so their levels are left out of the gap.", "check_against_measurements": "This method missed its check: for six elements, differences between mean shifts were 0.32 V off, where 0.25 was allowed and predicting no change gives 0.44. That supports a large change's direction, and not its size. The other quantities are unchecked. No measured shift was compared for Ho. No measured shift was compared for U.", "limits": "There is no silicon channel, gate metal or fixed charge, and the layer was put at the interface by hand. The potentials have no explicit long-range electrostatics. PET-MAD's energies favour large dipoles more than r²SCAN's do, so it probably exaggerates differences between layers. The slab's free faces can set its gap. The melt's height is fixed by an assumed volume for each oxide, which the added thickness mostly repeats.", "note": "This is one small glass. Its step scatters from glass to glass by 0.6 to 1.2 V, depending on the layer, so only the mean of many is a prediction. A state's shares are as our DFT code divides it among the atoms, and another division would give other shares.", "caution": "Some of these results are doubtful; see the notes after them.", "zero_of_the_shifts": "The blank only adds HfO₂ to HfO₂, which should shift nothing, yet its vacuum step lies 0.26 ± 0.05 V from that of the stack with no layer, for an unknown cause. So the zero of these shifts is unsure by about that much, and those from the blank were mostly more negative than the measured ones. This layer's mean shift is negative from the blank and positive from the stack with no layer, so the calculation doesn't show which way it moves a threshold.", "threshold_shift_of_all_cells_V": {"mean": -0.225, "standard_error": 0.073, "cells": 126, "mean_from_the_stack_with_no_layer": 0.042}, "r2SCAN": {"vacuum_step_hafnia_less_silica_eV": -1.114, "slab_gap_eV": 1.953, "highest_filled_state_shares": {"O": 0.96, "Si": 0.0, "Hf": 0.04, "Ho": 0.0, "U": 0.0}, "lowest_empty_state_shares": {"O": 0.12, "Si": 0.0, "Hf": 0.0, "Ho": 0.0, "U": 0.88}, "threshold_shift_V": 0.198, "largest_force_left_eV_per_angstrom": 0.11, "dopants": {"Ho": {"effective_coordination_number": 5.17, "oxygen_bond_angstrom": 2.24, "share_of_its_oxygens_on_Si": 0.67, "share_of_its_oxygens_on_Hf": 0.43}, "U": {"effective_coordination_number": 4.4, "oxygen_bond_angstrom": 2.017, "share_of_its_oxygens_on_Si": 0.2, "share_of_its_oxygens_on_Hf": 0.5}}, "Si_O_Si_bridges": 39, "oxygens_on_one_Si": 18, "O_O_bonds": 0}, "structure_from_the_learned_potentials": {"cell_angstrom": [10.5, 10.5, 30.0], "elements": "O O O O O O O O O O Si O O Si O Si O Si Si Si O O Si O Si Si O O O O O O O O O Si Si Si Si O O O O Si Si Si Si O O O O O O Si O Si Si Si O Si Si O O O Si O O O O O O O O O Hf O O Hf O O O O Hf Hf O Hf Hf O O O O O O O Hf Hf Hf O O O Hf O O O O Hf O O O O O Hf Hf O O O O Hf O O O Hf Hf O O Hf Hf O O O Hf O Hf O O Hf Hf O Hf O Hf O O O O O O Ho Ho Ho O O Ho O O O O O O O U O O Ho Ho O U", "tags": "11111101011001100110110011000111111010000000110010101101010001010100000021221212222211112112111112211221111222121222221121212211222221111121221111111111111111111111111", "positions_angstrom": [[2.943, 7.018, 15.296], [3.151, 5.4, 13.302], [9.465, 10.165, 11.124], [1.466, 0.079, 10.39], [0.826, 5.154, 14.624], [2.13, 7.409, 11.871], [4.453, 9.65, 7.092], [0.7, 2.066, 14.596], [8.537, 1.467, 6.643], [8.884, 6.414, 11.396], [2.878, 6.002, 11.798], [7.376, 3.233, 5.33], [0.946, 4.693, 7.332], [4.801, 10.393, 17.085], [5.495, 0.139, 10.874], [6.876, 3.673, 9.254], [5.668, 2.308, 6.855], [5.93, 9.326, 11.761], [1.171, 3.566, 10.734], [7.638, 4.477, 6.371], [7.57, 4.597, 10.338], [6.97, 2.104, 9.741], [7.037, 1.801, 6.116], [3.736, 7.984, 9.151], [1.88, 1.803, 13.455], [10.482, 10.298, 9.869], [4.227, 7.091, 6.744], [0.634, 2.072, 6.924], [2.06, 8.692, 7.226], [6.653, 7.02, 13.001], [2.1, 4.85, 10.947], [4.306, 6.181, 11.006], [7.308, 9.797, 12.45], [1.763, 0.174, 13.394], [10.101, 4.099, 10.89], [10.15, 5.696, 7.356], [8.13, 6.453, 12.857], [1.544, 3.213, 7.662], [5.978, 0.838, 9.503], [6.539, 0.26, 5.739], [0.088, 8.867, 9.058], [5.784, 6.479, 8.721], [7.687, 3.846, 7.869], [4.573, 2.698, 7.981], [8.84, 8.659, 14.542], [4.964, 7.168, 9.922], [0.469, 8.68, 7.476], [9.09, 5.178, 6.231], [6.01, 8.178, 10.612], [5.279, 3.87, 8.896], [4.693, 9.032, 12.767], [10.352, 9.984, 6.7], [1.239, 2.608, 12.09], [8.676, 0.202, 12.424], [9.738, 0.863, 8.83], [2.404, 5.573, 14.762], [5.798, 6.813, 7.114], [9.056, 5.255, 10.314], [4.536, 1.378, 8.937], [9.944, 0.983, 7.23], [3.575, 8.362, 7.562], [8.204, 5.004, 13.593], [6.461, 5.6, 6.285], [4.667, 9.137, 16.089], [6.073, 9.755, 6.955], [6.038, 3.427, 17.395], [9.519, 5.755, 8.849], [6.605, 8.215, 6.803], [3.15, 3.108, 7.321], [6.627, 10.364, 8.371], [1.504, 2.949, 9.249], [10.481, 7.232, 6.959], [4.837, 1.574, 22.852], [1.935, 9.813, 16.342], [1.335, 8.296, 24.242], [1.332, 9.55, 22.659], [1.056, 5.182, 18.869], [6.584, 5.711, 23.141], [6.899, 3.062, 20.416], [1.337, 6.824, 22.854], [6.583, 4.336, 24.612], [8.331, 9.552, 22.659], [10.085, 5.713, 23.142], [4.837, 3.044, 24.243], [8.492, 8.106, 18.756], [1.456, 4.204, 20.575], [0.475, 0.059, 15.444], [10.203, 5.506, 21.02], [8.334, 6.827, 22.852], [6.282, 8.411, 20.023], [2.978, 5.552, 21.041], [1.338, 4.298, 22.662], [3.013, 0.328, 20.924], [6.704, 0.139, 21.126], [10.039, 1.388, 18.981], [1.395, 9.329, 20.492], [3.064, 1.337, 18.933], [3.087, 1.896, 24.669], [3.084, 4.337, 24.62], [8.505, 5.507, 19.15], [8.601, 3.983, 20.453], [10.08, 1.898, 24.669], [3.087, 7.148, 24.67], [6.394, 5.932, 20.803], [9.82, 0.649, 16.982], [6.895, 6.709, 18.898], [9.861, 8.814, 15.802], [6.584, 9.588, 24.617], [8.335, 1.579, 22.843], [4.835, 6.826, 22.85], [3.406, 8.359, 20.679], [10.082, 0.462, 23.142], [4.481, 6.691, 20.518], [6.584, 7.145, 24.669], [10.085, 7.147, 24.668], [4.841, 9.551, 22.657], [4.832, 4.299, 22.661], [3.084, 0.462, 23.142], [8.253, 0.346, 19.062], [3.913, 1.299, 16.944], [1.334, 1.574, 22.859], [4.907, 9.925, 20.489], [4.836, 8.296, 24.241], [10.096, 8.206, 20.755], [3.085, 9.589, 24.611], [8.335, 3.046, 24.238], [6.719, 2.112, 18.708], [8.686, 2.887, 18.559], [8.335, 4.304, 22.656], [6.589, 1.895, 24.666], [8.334, 8.296, 24.243], [10.083, 4.339, 24.613], [6.587, 0.459, 23.141], [0.937, 2.692, 17.577], [10.043, 0.203, 20.887], [10.22, 6.772, 19.299], [8.334, 9.441, 20.554], [4.836, 6.645, 18.591], [1.335, 3.047, 24.246], [6.564, 3.029, 14.854], [3.086, 5.709, 23.146], [10.08, 9.589, 24.614], [10.286, 6.148, 17.022], [2.744, 3.029, 19.722], [7.27, 6.24, 16.875], [5.006, 1.275, 19.514], [9.183, 3.772, 15.764], [5.283, 7.62, 14.553], [8.206, 9.64, 17.139], [9.717, 3.441, 13.498], [4.071, 9.737, 18.448], [7.366, 8.738, 15.198], [4.367, 3.075, 15.572], [10.356, 2.881, 20.453], [9.189, 7.423, 13.627], [1.339, 7.985, 18.905], [9.385, 10.068, 13.806], [8.659, 1.769, 12.642], [5.382, 5.347, 15.235], [2.746, 4.498, 15.99], [7.159, 4.59, 15.764], [6.338, 0.371, 17.273], [1.318, 0.288, 19.023], [2.846, 8.124, 17.221], [2.619, 9.456, 11.796], [3.317, 2.332, 13.851], [0.456, 4.399, 16.86]]}, "structure_after_r2SCAN": {"cell_angstrom": [10.5, 10.5, 30.0], "elements": "O O O O O O O O O O Si O O Si O Si O Si Si Si O O Si O Si Si O O O O O O O O O Si Si Si Si O O O O Si Si Si Si O O O O O O Si O Si Si Si O Si Si O O O Si O O O O O O O O O Hf O O Hf O O O O Hf Hf O Hf Hf O O O O O O O Hf Hf Hf O O O Hf O O O O Hf O O O O O Hf Hf O O O O Hf O O O Hf Hf O O Hf Hf O O O Hf O Hf O O Hf Hf O Hf O Hf O O O O O O Ho Ho Ho O O Ho O O O O O O O U O O Ho Ho O U", "tags": "11111101011001100110110011000111111010000000110010101101010001010100000021221212222211112112111112211221111222121222221121212211222221111121221111111111111111111111111", "positions_angstrom": [[3.026, 7.144, 15.161], [3.207, 5.455, 13.178], [9.576, 10.204, 11.113], [1.553, 0.095, 10.286], [0.885, 5.274, 14.42], [2.252, 7.535, 11.79], [4.453, 9.65, 7.092], [0.895, 2.186, 14.476], [8.537, 1.467, 6.643], [8.929, 6.516, 11.301], [2.946, 6.102, 11.701], [7.376, 3.233, 5.33], [0.946, 4.693, 7.332], [4.938, 10.639, 16.84], [5.439, 0.131, 10.855], [6.876, 3.673, 9.254], [5.668, 2.308, 6.855], [6.021, 9.366, 11.743], [1.233, 3.682, 10.676], [7.638, 4.477, 6.371], [7.598, 4.59, 10.337], [6.967, 2.104, 9.749], [7.037, 1.801, 6.116], [3.736, 7.984, 9.151], [2.04, 1.905, 13.315], [10.547, 10.314, 9.835], [4.227, 7.091, 6.744], [0.634, 2.072, 6.924], [2.06, 8.692, 7.226], [6.81, 7.186, 12.936], [2.133, 5.0, 10.805], [4.41, 6.22, 10.992], [7.374, 9.979, 12.362], [1.904, 0.277, 13.238], [10.159, 4.184, 10.906], [10.15, 5.696, 7.356], [8.257, 6.555, 12.785], [1.544, 3.213, 7.662], [5.978, 0.838, 9.503], [6.539, 0.26, 5.739], [0.088, 8.867, 9.058], [5.784, 6.479, 8.721], [7.687, 3.846, 7.869], [4.573, 2.698, 7.981], [9.003, 8.721, 14.483], [5.014, 7.226, 9.907], [0.469, 8.68, 7.476], [9.09, 5.178, 6.231], [6.08, 8.238, 10.565], [5.279, 3.87, 8.896], [4.814, 9.045, 12.77], [10.352, 9.984, 6.7], [1.371, 2.734, 12.008], [8.79, 0.298, 12.375], [9.738, 0.863, 8.83], [2.46, 5.72, 14.607], [5.798, 6.813, 7.114], [9.067, 5.281, 10.307], [4.536, 1.378, 8.937], [9.944, 0.983, 7.23], [3.575, 8.362, 7.562], [8.298, 5.074, 13.452], [6.461, 5.6, 6.285], [4.822, 9.335, 15.899], [6.073, 9.755, 6.955], [6.217, 3.647, 17.2], [9.519, 5.755, 8.849], [6.605, 8.215, 6.803], [3.15, 3.108, 7.321], [6.627, 10.364, 8.371], [1.504, 2.949, 9.249], [10.481, 7.232, 6.959], [5.028, 1.919, 22.563], [2.113, 9.965, 16.165], [1.526, 8.64, 23.953], [1.524, 9.894, 22.37], [1.186, 5.444, 18.57], [6.775, 6.055, 22.852], [7.105, 3.359, 20.189], [1.528, 7.168, 22.565], [6.774, 4.681, 24.323], [8.522, 9.896, 22.37], [10.276, 6.057, 22.853], [5.028, 3.388, 23.954], [8.654, 8.396, 18.478], [1.651, 4.508, 20.297], [0.644, 0.167, 15.264], [10.398, 5.833, 20.729], [8.525, 7.171, 22.563], [6.446, 8.718, 19.726], [3.151, 5.879, 20.74], [1.529, 4.642, 22.373], [3.188, 0.638, 20.646], [6.887, 0.467, 20.828], [10.226, 1.669, 18.738], [1.602, 9.603, 20.232], [3.21, 1.627, 18.675], [3.278, 2.241, 24.38], [3.275, 4.682, 24.331], [8.675, 5.804, 18.871], [8.797, 4.294, 20.189], [10.271, 2.242, 24.38], [3.278, 7.492, 24.381], [6.581, 6.244, 20.495], [9.991, 0.858, 16.756], [7.07, 6.994, 18.591], [10.02, 8.938, 15.728], [6.775, 9.932, 24.328], [8.526, 1.924, 22.554], [5.026, 7.17, 22.561], [3.587, 8.662, 20.429], [10.273, 0.806, 22.854], [4.669, 6.998, 20.231], [6.774, 7.49, 24.38], [10.276, 7.492, 24.379], [5.032, 9.895, 22.368], [5.023, 4.643, 22.372], [3.275, 0.806, 22.853], [8.407, 0.65, 18.795], [4.041, 1.534, 16.678], [1.525, 1.919, 22.57], [5.085, 10.226, 20.219], [5.027, 8.64, 23.952], [10.266, 8.523, 20.476], [3.276, 9.933, 24.322], [8.526, 3.39, 23.949], [6.908, 2.34, 18.539], [8.883, 3.186, 18.312], [8.526, 4.648, 22.367], [6.78, 2.239, 24.377], [8.525, 8.64, 23.954], [10.274, 4.684, 24.324], [6.778, 0.803, 22.852], [1.077, 2.892, 17.397], [10.195, 0.519, 20.612], [10.374, 7.091, 19.031], [8.498, 9.747, 20.287], [4.981, 6.967, 18.293], [1.526, 3.392, 23.957], [6.657, 3.117, 14.69], [3.277, 6.054, 22.857], [10.271, 9.933, 24.325], [10.362, 6.321, 16.73], [2.935, 3.341, 19.442], [7.336, 6.411, 16.589], [5.157, 1.574, 19.25], [9.306, 3.847, 15.58], [5.467, 7.734, 14.507], [8.341, 9.954, 16.908], [9.895, 3.543, 13.393], [4.214, 10.019, 18.215], [7.516, 8.855, 15.096], [4.454, 3.274, 15.318], [10.552, 3.193, 20.202], [9.344, 7.463, 13.59], [1.541, 8.217, 18.666], [9.506, 10.129, 13.725], [8.851, 1.861, 12.606], [5.471, 5.416, 15.008], [2.79, 4.628, 15.821], [7.269, 4.682, 15.561], [6.471, 0.626, 17.024], [1.488, 0.544, 18.778], [3.06, 8.308, 17.043], [2.795, 9.558, 11.668], [3.497, 2.417, 13.645], [0.526, 4.586, 16.678]]}, "notes_on_the_results": {"known_limit": "Where our DFT code holds a lanthanide's 4f shell in the core, it uses pslibrary's PAW files with an added f projector. That projector was set by agreement with VASP, so a repeat in VASP isn't wholly independent. "}, "run_times": ["melt and quench of 2 cells with the learned potential PET-MAD, 64 runs (167 atoms): 2,405 to 5,706 s each on 4 vCPUs (AMD EPYC, Intel Xeon).", "r²SCAN relaxation in our DFT code, 128 runs (167 atoms): 357 to 2,439 s each on 16 vCPUs (AMD EPYC, Intel Xeon).", "HSE06 single point in our DFT code, 4 runs (167 atoms): 671 to 1,507 s each on 16 vCPUs (AMD EPYC, Intel Xeon)."]}